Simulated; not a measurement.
{"material": "amorphous SiO₂/largely crystalline HfO₂ with an oxide layer of 75% Ga and 25% Nb", "family": "dipole layers between amorphous silica and largely crystalline hafnia", "design": {"dopant": "Nb", "codopant": "Ga", "share": 75}, "added_cations_1e14_per_cm2": {"Ga": 5.44, "Nb": 1.81}, "method": "Learned potentials made this structure. NEP89 quenched the two films, and PET-MAD relaxed them, and then, with every mass set to 25 u, melted the middle of the stack at 5000 K, held it at 3200 K for 4.5 ps, cooled it to 1400 K in 9 ps and then to 100 K, and relaxed it. r²SCAN at 500 eV (PAW, Γ point, dipole correction) then relaxed it for up to 12 steps, towards 0.12 eV/Å. Atoms tagged 0 stayed where the potentials put them, and those tagged 2 moved as one body. The undoped stacks' and crystalline oxides' values were calculated beforehand in the DFT code, with the same PAW files. A threshold shift is the vacuum step of a blank, which is the same stack with a layer of HfO₂, less this stack's.", "check_against_measurements": "This method missed its check: for six elements, differences between mean shifts were 0.32 V off, where 0.25 was allowed and predicting no change gives 0.44. That supports a large change's direction, and not its size. The other quantities are unchecked. No measured shift was compared for Ga. No measured shift was compared for Nb.", "limits": "There is no silicon channel, gate metal or fixed charge, and the layer was put at the interface by hand. The potentials have no explicit long-range electrostatics. PET-MAD's energies favour large dipoles more than r²SCAN's do, so it probably exaggerates differences between layers. The slab's free faces can set its gap. The melt's height is fixed by an assumed volume for each oxide, which the added thickness mostly repeats.", "note": "This is one small glass. Its step scatters from glass to glass by 0.6 to 1.2 V, depending on the layer, so only the mean of many is a prediction. A state's shares are as the DFT code divides it among the atoms, and another division would give other shares.", "zero_of_the_shifts": "The blank only adds HfO₂ to HfO₂, which should shift nothing, yet its vacuum step lies 0.26 ± 0.05 V from that of the stack with no layer, for an unknown cause. So the zero of these shifts is unsure by about that much, and those from the blank were mostly more negative than the measured ones.", "threshold_shift_of_all_cells_V": {"mean": 0.107, "standard_error": 0.062, "cells": 126, "mean_from_the_stack_with_no_layer": 0.369}, "r2SCAN": {"vacuum_step_hafnia_less_silica_eV": -0.506, "slab_gap_eV": 4.06, "highest_filled_state_shares": {"O": 0.94, "Si": 0.0, "Hf": 0.03, "Ga": 0.02, "Nb": 0.0}, "lowest_empty_state_shares": {"O": 0.45, "Si": 0.05, "Hf": 0.01, "Ga": 0.23, "Nb": 0.26}, "threshold_shift_V": -0.268, "largest_force_left_eV_per_angstrom": 0.068, "dopants": {"Ga": {"effective_coordination_number": 3.81, "oxygen_bond_angstrom": 1.852, "share_of_its_oxygens_on_Si": 0.3, "share_of_its_oxygens_on_Hf": 0.57}, "Nb": {"effective_coordination_number": 3.96, "oxygen_bond_angstrom": 1.865, "share_of_its_oxygens_on_Si": 0.25, "share_of_its_oxygens_on_Hf": 0.25}}, "Si_O_Si_bridges": 43, "oxygens_on_one_Si": 10, "O_O_bonds": 0}, "structure_from_the_learned_potentials": {"cell_angstrom": [10.5, 10.5, 29.0], "elements": "O O O O O O Si O O O O Si O Si O O O O O O Si Si O O O Si O O Si Si O O Si O O O Si Si O O O Si O Si O Si O O O O O Si Si Si O O Si Si O Si O Si O Si O O O Si O O O Si O O O Hf O O O Hf Hf Hf O O O Hf Hf O O O O O O O O O O O Hf O O Hf O Hf O Hf O O Hf Hf O O Hf O O Hf Hf Hf O O O O O Hf Hf Hf O O O O O O Hf O O O Hf Hf O O Hf Hf O O O O O O Ga O Ga Nb O O O O Ga Nb O O Ga Ga Ga O O O", "tags": "1000110101101101010001000110101111010011010010111001100011011011001000101211222212112122121222211111122121122121211221122221211112122112111222121111111111111111111111", "positions_angstrom": [[2.346, 4.139, 18.119], [0.661, 9.747, 8.208], [6.392, 0.08, 5.943], [7.056, 6.276, 7.833], [0.342, 4.137, 9.94], [6.746, 4.323, 9.832], [3.548, 4.322, 8.455], [9.903, 1.834, 11.649], [1.014, 5.761, 5.585], [1.34, 9.387, 10.669], [10.06, 6.156, 14.457], [2.032, 4.522, 5.884], [5.524, 6.337, 14.186], [6.584, 10.152, 9.807], [0.21, 8.219, 6.09], [8.966, 2.412, 9.525], [8.786, 9.761, 6.933], [3.566, 5.366, 9.698], [6.623, 9.384, 8.358], [3.448, 2.837, 9.102], [7.683, 5.137, 8.764], [6.896, 9.316, 12.504], [4.848, 4.446, 7.486], [6.923, 8.059, 6.008], [3.56, 4.6, 5.232], [10.372, 5.728, 9.502], [5.124, 3.495, 11.683], [0.083, 6.417, 7.997], [1.487, 10.414, 9.439], [8.781, 2.547, 7.958], [6.32, 9.096, 10.996], [5.188, 6.369, 11.576], [5.466, 7.193, 15.583], [7.217, 7.755, 12.882], [0.452, 0.403, 5.83], [3.403, 1.767, 12.557], [10.4, 6.648, 6.387], [6.131, 1.59, 6.511], [0.584, 6.758, 10.491], [0.655, 8.0, 12.809], [1.228, 3.154, 5.435], [3.65, 5.988, 11.221], [7.602, 1.926, 7.07], [0.953, 1.858, 6.396], [2.875, 7.4, 11.358], [5.069, 4.354, 5.879], [8.78, 5.814, 9.762], [5.472, 0.818, 10.078], [7.4, 2.431, 11.726], [2.431, 1.623, 7.006], [10.278, 2.245, 7.45], [10.422, 2.551, 10.252], [8.404, 1.153, 11.508], [3.51, 1.493, 8.198], [5.62, 2.829, 5.559], [5.017, 1.381, 7.664], [0.257, 7.636, 14.366], [6.688, 3.86, 11.414], [8.871, 6.285, 5.9], [6.289, 6.41, 12.77], [1.013, 1.455, 9.751], [7.275, 6.494, 6.242], [7.162, 5.036, 12.466], [1.333, 7.899, 11.364], [2.263, 4.556, 7.496], [8.531, 4.134, 7.826], [8.034, 0.318, 10.116], [10.399, 9.663, 6.763], [6.222, 5.468, 5.487], [3.064, 0.186, 9.007], [6.285, 1.954, 15.16], [7.186, 9.444, 6.822], [7.607, 9.137, 19.939], [4.046, 10.206, 23.755], [4.267, 6.453, 16.476], [9.258, 7.843, 19.558], [9.283, 2.56, 21.754], [7.543, 7.766, 23.71], [7.548, 10.209, 23.758], [5.794, 3.807, 23.338], [5.763, 2.774, 19.547], [7.545, 1.149, 22.233], [7.008, 7.366, 16.048], [7.516, 1.413, 20.137], [4.044, 2.513, 23.705], [0.616, 0.248, 18.126], [4.049, 6.393, 22.232], [9.296, 0.029, 21.944], [7.371, 4.588, 16.373], [4.043, 4.956, 23.763], [0.523, 9.127, 19.465], [2.289, 2.553, 21.753], [0.549, 4.953, 23.768], [9.291, 7.807, 21.752], [5.798, 0.03, 21.941], [7.638, 3.819, 19.198], [1.823, 3.119, 14.48], [5.917, 6.27, 18.422], [2.339, 2.771, 19.642], [7.638, 6.635, 20.125], [0.546, 1.395, 20.059], [5.798, 9.058, 23.33], [5.791, 2.557, 21.75], [9.147, 4.689, 15.377], [7.544, 4.958, 23.767], [9.255, 2.579, 19.69], [5.768, 9.254, 18.171], [0.539, 2.511, 23.708], [9.293, 3.808, 23.342], [4.009, 5.369, 18.36], [5.797, 5.278, 21.948], [3.955, 9.176, 19.882], [7.546, 6.396, 22.238], [3.978, 6.656, 20.03], [5.169, 3.748, 17.699], [2.299, 9.055, 23.33], [0.549, 6.39, 22.235], [7.496, 10.483, 18.456], [0.341, 3.888, 19.652], [2.305, 7.802, 21.746], [7.538, 2.515, 23.71], [4.053, 7.764, 23.703], [9.297, 5.281, 21.955], [2.275, 8.052, 19.588], [4.045, 1.144, 22.23], [0.647, 5.312, 18.297], [0.528, 6.623, 20.043], [9.0, 9.007, 17.804], [5.889, 1.274, 18.205], [0.554, 7.761, 23.702], [8.122, 10.422, 12.562], [2.297, 5.275, 21.945], [9.296, 9.06, 23.335], [4.222, 0.513, 16.288], [2.549, 9.222, 17.702], [0.547, 10.202, 23.761], [5.826, 7.906, 19.664], [4.116, 0.097, 18.384], [2.222, 6.666, 18.047], [2.294, 0.027, 21.942], [0.544, 1.143, 22.235], [2.295, 3.807, 23.338], [7.288, 10.187, 16.232], [5.798, 7.806, 21.746], [1.61, 7.652, 15.241], [5.785, 10.0, 13.475], [10.469, 4.091, 16.729], [9.237, 1.193, 18.232], [8.351, 8.619, 16.099], [4.538, 3.855, 14.722], [7.528, 5.411, 18.227], [3.284, 3.467, 13.472], [2.964, 4.957, 12.303], [0.559, 0.862, 16.258], [2.349, 1.284, 18.287], [4.106, 3.953, 19.936], [5.854, 3.512, 16.024], [5.711, 0.203, 15.303], [9.454, 3.025, 14.517], [9.636, 8.684, 14.875], [0.4, 2.434, 15.473], [4.634, 1.786, 11.267], [2.98, 7.999, 16.324], [9.237, 6.219, 18.052], [4.652, 8.615, 15.475], [4.096, 1.427, 20.064]]}, "structure_after_r2SCAN": {"cell_angstrom": [10.5, 10.5, 29.0], "elements": "O O O O O O Si O O O O Si O Si O O O O O O Si Si O O O Si O O Si Si O O Si O O O Si Si O O O Si O Si O Si O O O O O Si Si Si O O Si Si O Si O Si O Si O O O Si O O O Si O O O Hf O O O Hf Hf Hf O O O Hf Hf O O O O O O O O O O O Hf O O Hf O Hf O Hf O O Hf Hf O O Hf O O Hf Hf Hf O O O O O Hf Hf Hf O O O O O O Hf O O O Hf Hf O O Hf Hf O O O O O O Ga O Ga Nb O O O O Ga Nb O O Ga Ga Ga O O O", "tags": "1000110101101101010001000110101111010011010010111001100011011011001000101211222212112122121222211111122121122121211221122221211112122112111222121111111111111111111111", "positions_angstrom": [[2.306, 3.812, 17.891], [0.661, 9.747, 8.208], [6.392, 0.08, 5.943], [7.056, 6.276, 7.833], [0.328, 4.106, 9.94], [6.76, 4.27, 9.799], [3.548, 4.322, 8.455], [9.91, 1.796, 11.642], [1.014, 5.761, 5.585], [1.371, 9.351, 10.646], [9.983, 5.952, 14.201], [2.032, 4.522, 5.884], [5.568, 6.087, 14.077], [6.658, 10.088, 9.814], [0.21, 8.219, 6.09], [8.952, 2.389, 9.521], [8.786, 9.761, 6.933], [3.586, 5.385, 9.664], [6.623, 9.384, 8.358], [3.448, 2.837, 9.102], [7.683, 5.137, 8.764], [6.933, 9.206, 12.454], [4.848, 4.446, 7.486], [6.923, 8.059, 6.008], [3.56, 4.6, 5.232], [10.38, 5.701, 9.491], [5.145, 3.404, 11.646], [0.083, 6.417, 7.997], [1.497, 10.401, 9.437], [8.781, 2.547, 7.958], [6.455, 8.949, 10.927], [5.257, 6.304, 11.499], [5.49, 6.94, 15.468], [7.242, 7.659, 12.893], [0.452, 0.403, 5.83], [3.417, 1.652, 12.516], [10.4, 6.648, 6.387], [6.131, 1.59, 6.511], [0.657, 6.707, 10.444], [0.681, 7.912, 12.731], [1.228, 3.154, 5.435], [3.696, 5.963, 11.194], [7.602, 1.926, 7.07], [0.953, 1.858, 6.396], [2.945, 7.388, 11.326], [5.069, 4.354, 5.879], [8.787, 5.813, 9.756], [5.519, 0.708, 10.099], [7.385, 2.324, 11.704], [2.431, 1.623, 7.006], [10.278, 2.245, 7.45], [10.408, 2.522, 10.246], [8.435, 1.075, 11.534], [3.51, 1.493, 8.198], [5.62, 2.829, 5.559], [5.017, 1.381, 7.664], [0.26, 7.39, 14.224], [6.704, 3.77, 11.365], [8.871, 6.285, 5.9], [6.349, 6.296, 12.696], [1.003, 1.434, 9.744], [7.275, 6.494, 6.242], [7.245, 4.942, 12.384], [1.394, 7.856, 11.311], [2.263, 4.556, 7.496], [8.531, 4.134, 7.826], [8.107, 0.252, 10.126], [10.399, 9.663, 6.763], [6.222, 5.468, 5.487], [3.064, 0.186, 9.007], [6.244, 1.697, 14.988], [7.186, 9.444, 6.822], [7.564, 8.786, 19.694], [4.005, 9.858, 23.515], [4.268, 6.192, 16.311], [9.247, 7.538, 19.335], [9.241, 2.211, 21.513], [7.501, 7.418, 23.469], [7.507, 9.86, 23.518], [5.752, 3.459, 23.097], [5.715, 2.44, 19.318], [7.504, 0.8, 21.992], [7.03, 7.082, 15.946], [7.464, 1.07, 19.896], [4.002, 2.165, 23.464], [0.522, -0.062, 17.888], [4.007, 6.045, 21.991], [9.254, -0.319, 21.704], [7.351, 4.326, 16.198], [4.001, 4.608, 23.523], [0.502, 8.809, 19.264], [2.247, 2.205, 21.512], [0.507, 4.605, 23.527], [9.249, 7.459, 21.512], [5.756, -0.318, 21.7], [7.594, 3.497, 18.989], [1.736, 3.018, 14.295], [5.869, 5.943, 18.233], [2.283, 2.439, 19.405], [7.629, 6.279, 19.873], [0.476, 1.058, 19.812], [5.756, 8.71, 23.09], [5.75, 2.208, 21.509], [9.079, 4.477, 15.14], [7.502, 4.61, 23.527], [9.201, 2.262, 19.462], [5.721, 8.936, 17.943], [0.497, 2.163, 23.468], [9.251, 3.46, 23.102], [3.964, 5.04, 18.164], [5.756, 4.929, 21.707], [3.916, 8.844, 19.657], [7.504, 6.048, 21.997], [3.925, 6.322, 19.81], [5.139, 3.434, 17.512], [2.258, 8.707, 23.09], [0.508, 6.042, 21.995], [7.451, 10.172, 18.239], [0.285, 3.55, 19.377], [2.263, 7.454, 21.505], [7.496, 2.167, 23.47], [4.011, 7.416, 23.463], [9.255, 4.933, 21.715], [2.232, 7.726, 19.369], [4.004, 0.796, 21.99], [0.622, 5.005, 18.062], [0.498, 6.288, 19.81], [9.04, 8.77, 17.612], [5.844, 0.954, 17.945], [0.512, 7.413, 23.462], [8.141, 10.331, 12.57], [2.255, 4.927, 21.705], [9.255, 8.712, 23.095], [4.121, 0.24, 16.073], [2.512, 8.9, 17.476], [0.505, 9.854, 23.52], [5.775, 7.592, 19.433], [4.055, -0.225, 18.164], [2.193, 6.349, 17.818], [2.252, -0.321, 21.701], [0.503, 0.795, 21.994], [2.253, 3.459, 23.097], [7.26, 9.89, 16.025], [5.756, 7.458, 21.505], [1.618, 7.238, 15.073], [5.72, 9.89, 13.294], [10.44, 3.878, 16.454], [9.167, 0.908, 17.986], [8.349, 8.35, 15.928], [4.497, 3.655, 14.633], [7.514, 5.135, 18.09], [3.247, 3.368, 13.368], [3.007, 4.92, 12.247], [0.527, 0.674, 16.056], [2.289, 0.939, 18.086], [4.051, 3.617, 19.724], [5.856, 3.253, 15.855], [5.649, -0.042, 15.165], [9.374, 2.803, 14.303], [9.71, 8.465, 14.808], [0.343, 2.242, 15.269], [4.766, 1.633, 11.37], [2.978, 7.681, 16.13], [9.218, 5.948, 17.813], [4.679, 8.353, 15.297], [4.063, 1.095, 19.821]]}, "run_times": ["melt and quench of 2 cells with the learned potential PET-MAD, 64 runs (166 atoms): 2,062 to 4,913 s each on 4 vCPUs (AMD EPYC, Intel Xeon).", "r²SCAN relaxation, 128 runs (166 atoms): 105 to 1,262 s each on 16 vCPUs (AMD EPYC, Intel Xeon).", "HSE06 single point, 4 runs (166 atoms): 441 to 734 s each on 16 vCPUs (AMD EPYC)."]}